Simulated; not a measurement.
{"property": "hyperfine couplings of a paramagnetic defect, as ESR and ENDOR would see them", "host": "zircon, ZrSiO₄", "formula": "ZrSiO4", "defect": "P on a site of Si next to Y on a site of Zr", "symbol": "P_Si–Y_Zr", "charge": 1, "spin_S": "1/2", "method": "Every coupling is calculated by DFT, and not measured, in the plane-wave PAW program VASP 6.6.1 (a patched build), with the tensors as in Szász, Hornos, Marsman and Gali (Phys. Rev. B 88, 075202). Each is under its method's name: the screened hybrid HSE06; DD-PBE0, an unscreened hybrid with a share of 1/ε∞ = 0.257 of exact exchange (with ε∞ from r²SCAN in our DFT code); the meta-GGA r²SCAN; or the GGA PBEsol. With less exact exchange a trapped carrier tends to spread further. The cell has 180 sites, on r²SCAN's lattice from our DFT code, with the Γ point alone, a cutoff of 400 eV and the PAW files O, P_GW, Si_GW, Y_sv and Zr_sv_GW. The starting structure and the spin came from an earlier search over sites, shapes and spins, in r²SCAN and HSE06 in our DFT code. HSE06 relaxed it at that spin, aiming at forces under 0.05 eV/Å. Each method was then made self-consistent at that one structure and spin, from HSE06's orbitals. The contact term includes VASP's perturbative term for the core's polarisation at O, which VASP finds with a GGA's potential in every method. It leaves out the frozen core's polarisation at P, Si, Y and Zr. The calculation is scalar-relativistic, with no spin–orbit coupling, and so has no g shift and no orbital term. It has no vibrations either. Nuclear spins, moments and abundances are from EasySpin's table, after Stone (IAEA INDC(NDS)-0658 and 0650).", "lab_check": "For nuclei other than transition-metal guests' own, the method passed its check against 73 measured couplings of 45 centres: HSE06's median error in a coupling's size was 7%, with 65 within 30%. DD-PBE0's was 7%, r²SCAN's 10% and PBEsol's 19%. HSE06's median error in 16 measured quadrupole couplings' sizes was 8%, and 58 of 71 centres had the point group of their source's model. Signs weren't checked, and many of the measured values were read from abstracts or from others' tables. Another 8 measured centres have no finished calculation.", "known_error": "In tests in HSE06 on a few centres, the largest coupling of the atom with the most spin changed by up to 7% in a cell twice as large (5 centres, in SiC, AlN, Si₃N₄ and HfO₂), by up to 3% with a higher cutoff and finer grids (9 centres), and by under 1% when relaxed further (10). In the first two of those tests, weaker couplings changed by up to 11% and 6%. All of those were at the Γ point. For five more centres in smaller cells of InGaZnO₄, In₂O₃ and ZnO, three of them at a mean-value point, the higher cutoff and finer grids changed none by over 4%. In narrower gaps the spin reaches further, and the errors are larger: for Se⁺ in Si, in PBEsol, 512 sites on a mesh changed the nearest Si's coupling by about 20%, and a weaker one by over a factor of two. Each PAW file was tested on a few small radicals or free ions, against all-electron X2C in PySCF in the same functional, with the coupling's operator by our own code. Each isotope below has VASP's error in a for the worst test with s-like spin, and for the worst with pure p or d spin, whose a comes from polarisation alone, where there was such a test. Those errors are percentages of the all-electron HSE06 value, and a positive one lies on the side away from zero. With p or d spin, much of r²SCAN's and PBEsol's difference from HSE06 in a is this error in the core's treatment, so b and the atoms' spins compare the functionals more fairly. The field gradients weren't tested in that way. Quadrupole couplings of B, Zn, Ga, Ge and In may be somewhat off. Searching 61 defects again, with three times the random moves, found a lower state at 7 of their 183 stable charges (4%).", "definitions": "Couplings are for H = S·A·I, with the state's whole spin S, and include the sign of the isotope's magnetic moment. The isotropic part a is the contact term. The axial part b is half of the dipolar principal value of largest size, so an axial tensor has a + 2b along its axis and a − b across it. At g = 2, 28.0 MHz splits a line by 1 mT. Vzz is the electric field gradient's principal value of largest size, and η is |Vxx − Vyy|/|Vzz|. In the methods other than HSE06, b and Vzz are from the principal values whose axes lie nearest to HSE06's. An atom's spin is the net spin, in electrons, of all the space that is nearer to it than to any other atom, so a vacancy's is shared among its neighbours. The parts by angular momentum are those within its PAW sphere, which misses much of a diffuse orbital and can take in some of a neighbour's. Places are in Å from the defect's middle. They and the axes are in the Cartesian frame of the primitive cell below. A small v is a vacancy.", "notes": ["A small a of Zr is rough, and wasn't used in finding the point group. The couplings were calculated with VASP's fine grid doubled. "], "structure_in_HSE06": {"in_words": "One P lies on a 4-fold site of Si, with 4 O at 1.53 to 1.54 Å. One Y lies on an 8-fold site of Zr, with 8 O at 2.20 to 2.50 Å. Those two atoms are 3.01 Å apart.", "atoms_as_element_x_y_z_spin": ["P 0.00 0.02 -1.50 0.00", "Y 0.00 -0.02 1.50 0.00", "O -1.20 0.02 -0.55 0.00", "O 1.20 0.02 -0.55 0.00", "O 0.00 1.20 -2.49 0.00", "O 0.00 -1.17 -2.49 0.00", "O -0.01 -2.19 1.12 0.00", "O 2.18 0.04 1.92 0.02", "O -2.18 0.05 1.92 0.02", "O 0.00 2.22 1.18 0.00", "O 0.00 -1.25 3.50 0.03", "O 0.00 1.27 3.64 0.74"]}, "spin_on_all_atoms_by_element": {"HSE06": {"O": 1.04, "P": 0.0, "Si": -0.02, "Y": -0.01, "Zr": -0.02}, "DD-PBE0": {"O": 1.04, "P": 0.0, "Si": -0.02, "Y": -0.01, "Zr": -0.01}, "r²SCAN": {"O": 1.06, "P": 0.0, "Si": -0.03, "Y": 0.0, "Zr": -0.03}, "PBEsol": {"O": 1.05, "P": 0.0, "Si": -0.02, "Y": 0.0, "Zr": -0.03}}, "isotopes": {"⁸⁹Y": {"I": "1/2", "γ/2π_MHz/T": -2.095, "natural_abundance_percent": 100.0, "tests_on_radicals": {"with pure d spin": "none", "with s-like spin": {"all_electron_a_in_HSE06_MHz": -782, "VASP's_error_percent": {"HSE06": 3, "r²SCAN": 4, "PBEsol": 3}}, "VASP's_error_in_b_in_HSE06_percent": 8}}, "³¹P": {"I": "1/2", "γ/2π_MHz/T": 17.251, "natural_abundance_percent": 100.0, "tests_on_radicals": {"with s-like spin": {"all_electron_a_in_HSE06_MHz": 1159, "VASP's_error_percent": {"HSE06": 2, "r²SCAN": -4, "PBEsol": 3}}, "with pure p spin": {"all_electron_a_in_HSE06_MHz": 131, "VASP's_error_percent": {"HSE06": 14, "r²SCAN": -21, "PBEsol": 31}}, "VASP's_error_in_b_in_HSE06_percent": -1}}, "¹⁷O": {"I": "5/2", "γ/2π_MHz/T": -5.774, "Q_barn": -0.0256, "natural_abundance_percent": 0.038, "tests_on_radicals": {"with s-like spin": {"all_electron_a_in_HSE06_MHz": -275, "VASP's_error_percent": {"HSE06": 3, "r²SCAN": 15, "PBEsol": 6}}, "with pure p spin": {"all_electron_a_in_HSE06_MHz": -58.8, "VASP's_error_percent": {"HSE06": 5, "r²SCAN": 69, "PBEsol": 19}}, "VASP's_error_in_b_in_HSE06_percent": 2}}, "²⁹Si": {"I": "1/2", "γ/2π_MHz/T": -8.465, "natural_abundance_percent": 4.6832, "tests_on_radicals": {"with s-like spin": {"all_electron_a_in_HSE06_MHz": -416, "VASP's_error_percent": {"HSE06": 1, "r²SCAN": -5, "PBEsol": 2}}, "with pure p spin": {"all_electron_a_in_HSE06_MHz": -145, "VASP's_error_percent": {"HSE06": 3, "r²SCAN": -15, "PBEsol": 8}}, "VASP's_error_in_b_in_HSE06_percent": -1}}, "⁹¹Zr": {"I": "5/2", "γ/2π_MHz/T": -3.975, "Q_barn": -0.176, "natural_abundance_percent": 11.22, "tests_on_radicals": {"with pure d spin": {"all_electron_a_in_HSE06_MHz": 241, "VASP's_error_percent": {"HSE06": 16, "r²SCAN": 58}}, "with s-like spin": {"all_electron_a_in_HSE06_MHz": -255, "VASP's_error_percent": {"HSE06": -12, "r²SCAN": -9, "PBEsol": -10}}, "VASP's_error_in_b_in_HSE06_percent": 0}}}, "about_the_shells": "No symmetry was imposed on the runs. The approximate point group has those of the crystal's operations that keep the nearby atoms within 0.07 Å (0.2 Å in a flexible network, if its bonds match), and the main spins and their couplings within 15%, in HSE06 or on a mesh if one was run. Spins and tensors are averaged over it, since the supercell and its k-point often have less symmetry than the defect. Where they split like nuclei by more than that, the group found is too low. A shell is the nuclei of one element that lie about as far from the defect's middle and whose principal values match within about 5% of the largest, by symmetry or by chance. Its values are their mean, and its place, neighbours and axis are those of one of them. Only the defect's own atoms, those with the most spin and the most strongly coupled are given, and none that lies nearly as close to the defect's image in the next cell. The values are for one frozen structure, whose spin can be gathered on fewer atoms than ESR finds. A real centre that hops or tunnels between like distortions shows their average, and one on another of the host's sites may differ.", "approximate_point_group": "Cs", "shells": [{"nucleus": "⁸⁹Y", "count": 1, "role": "the defect's own", "place_Å": "0.00 -0.02 1.50", "from_the_nearest_atom_with_the_most_spin_Å": 2.5, "neighbours": "8 O at 2.20 to 2.50 Å", "spin_on_each_atom": {"HSE06": -0.005, "DD-PBE0": -0.005, "r²SCAN": -0.004, "PBEsol": -0.003}, "spin_in_its_sphere_in_HSE06": {"s": -0.001, "p": -0.002, "d": -0.006}, "isotropic_a_MHz": {"HSE06": 2.52, "DD-PBE0": 2.53, "r²SCAN": 2.23, "PBEsol": 1.81}, "axial_b_MHz": {"HSE06": 0.04, "DD-PBE0": 0.04, "r²SCAN": 0.07, "PBEsol": 0.03}, "principal_values_in_HSE06_MHz": [2.59, 2.52, 2.44]}, {"nucleus": "³¹P", "count": 1, "role": "the defect's own", "place_Å": "0.00 0.02 -1.50", "from_the_nearest_atom_with_the_most_spin_Å": 5.29, "neighbours": "4 O at 1.53 to 1.54 Å", "spin_on_each_atom": {"HSE06": 0.0, "DD-PBE0": 0.0, "r²SCAN": 0.0, "PBEsol": 0.0}, "isotropic_a_MHz": {"HSE06": -0.07, "DD-PBE0": -0.09, "r²SCAN": -0.17, "PBEsol": -0.23}, "axial_b_MHz": {"HSE06": 0.16, "DD-PBE0": 0.16, "r²SCAN": 0.11, "PBEsol": 0.09}, "principal_values_in_HSE06_MHz": [0.25, -0.24, -0.23], "axis_of_b_in_HSE06": "0.00 0.26 0.96"}, {"nucleus": "¹⁷O", "count": 1, "role": "the one with the most spin in HSE06", "place_Å": "0.00 1.27 3.64", "neighbours": "1 Si at 1.69 Å, 1 Zr at 2.28 Å and 1 Y at 2.50 Å", "spin_on_each_atom": {"HSE06": 0.739, "DD-PBE0": 0.756, "r²SCAN": 0.471, "PBEsol": 0.346}, "spin_in_its_sphere_in_HSE06": {"s": 0.011, "p": 0.596}, "isotropic_a_MHz": {"HSE06": -45.4, "DD-PBE0": -46.2, "r²SCAN": -54.8, "PBEsol": -13.1}, "core's_part_of_a_in_HSE06_MHz": 94.2, "axial_b_MHz": {"HSE06": -112, "DD-PBE0": -115, "r²SCAN": -71.8, "PBEsol": -50.8}, "principal_values_in_HSE06_MHz": [-270, 67.0, 66.3], "axis_of_b_in_HSE06": "1.00 0.00 0.00", "quadrupole_coupling_eQVzz/h_MHz": {"HSE06": -12.4, "DD-PBE0": -12.8, "r²SCAN": -6.87, "PBEsol": -4.1}, "η_in_HSE06": 0.58}, {"nucleus": "²⁹Si", "count": 1, "place_Å": "0.00 -0.12 4.62", "from_the_nearest_atom_with_the_most_spin_Å": 1.69, "neighbours": "4 O at 1.59 to 1.69 Å", "spin_on_each_atom": {"HSE06": -0.015, "DD-PBE0": -0.015, "r²SCAN": -0.013, "PBEsol": -0.007}, "spin_in_its_sphere_in_HSE06": {"s": -0.003, "p": -0.01, "d": -0.004}, "isotropic_a_MHz": {"HSE06": 27.9, "DD-PBE0": 28.0, "r²SCAN": 23.3, "PBEsol": 16.5}, "axial_b_MHz": {"HSE06": 1.05, "DD-PBE0": 1.06, "r²SCAN": 0.61, "PBEsol": 0.36}, "principal_values_in_HSE06_MHz": [29.9, 27.8, 25.8]}, {"nucleus": "¹⁷O", "count": 2, "place_Å": "-1.24 -0.01 5.63", "from_the_nearest_atom_with_the_most_spin_Å": 2.67, "neighbours": "1 Si at 1.60 Å and 2 Zr at 2.15 to 2.30 Å", "spin_on_each_atom": {"HSE06": 0.054, "DD-PBE0": 0.052, "r²SCAN": 0.061, "PBEsol": 0.056}, "spin_in_its_sphere_in_HSE06": {"s": 0.001, "p": 0.049}, "isotropic_a_MHz": {"HSE06": -3.06, "DD-PBE0": -2.92, "r²SCAN": -5.79, "PBEsol": -1.45}, "core's_part_of_a_in_HSE06_MHz": 8.05, "axial_b_MHz": {"HSE06": -9.77, "DD-PBE0": -9.48, "r²SCAN": -10.4, "PBEsol": -8.99}, "principal_values_in_HSE06_MHz": [-22.6, 6.83, 6.59], "axis_of_b_in_HSE06": "-0.01 0.82 -0.57", "quadrupole_coupling_eQVzz/h_MHz": {"HSE06": -2.36, "DD-PBE0": -2.4, "r²SCAN": -1.91, "PBEsol": -1.84}, "η_in_HSE06": 0.99}, {"nucleus": "¹⁷O", "count": 2, "place_Å": "1.21 3.34 4.93", "from_the_nearest_atom_with_the_most_spin_Å": 2.72, "neighbours": "1 Si at 1.63 Å and 2 Zr at 2.15 to 2.27 Å", "spin_on_each_atom": {"HSE06": 0.036, "DD-PBE0": 0.034, "r²SCAN": 0.049, "PBEsol": 0.047}, "spin_in_its_sphere_in_HSE06": {"s": 0.001, "p": 0.033}, "isotropic_a_MHz": {"HSE06": -4.55, "DD-PBE0": -4.42, "r²SCAN": -6.44, "PBEsol": -2.55}, "core's_part_of_a_in_HSE06_MHz": 5.33, "axial_b_MHz": {"HSE06": -6.57, "DD-PBE0": -6.24, "r²SCAN": -8.35, "PBEsol": -7.48}, "principal_values_in_HSE06_MHz": [-17.7, 2.13, 1.9], "axis_of_b_in_HSE06": "0.26 0.88 0.39", "quadrupole_coupling_eQVzz/h_MHz": {"HSE06": -2.51, "DD-PBE0": -2.52, "r²SCAN": -2.31, "PBEsol": -2.29}, "η_in_HSE06": 0.72}, {"nucleus": "¹⁷O", "count": 1, "place_Å": "0.00 -1.25 3.50", "from_the_nearest_atom_with_the_most_spin_Å": 2.52, "neighbours": "1 Si at 1.59 Å, 1 Zr at 2.14 Å and 1 Y at 2.35 Å", "spin_on_each_atom": {"HSE06": 0.029, "DD-PBE0": 0.028, "r²SCAN": 0.04, "PBEsol": 0.041}, "spin_in_its_sphere_in_HSE06": {"p": 0.026}, "isotropic_a_MHz": {"HSE06": -1.12, "DD-PBE0": -1.01, "r²SCAN": -3.28, "PBEsol": -0.61}, "core's_part_of_a_in_HSE06_MHz": 4.22, "axial_b_MHz": {"HSE06": -5.08, "DD-PBE0": -4.88, "r²SCAN": -6.64, "PBEsol": -6.47}, "principal_values_in_HSE06_MHz": [-11.3, 4.24, 3.69], "axis_of_b_in_HSE06": "1.00 0.00 0.00", "quadrupole_coupling_eQVzz/h_MHz": {"HSE06": -2.96, "DD-PBE0": -2.97, "r²SCAN": -2.58, "PBEsol": -2.46}, "η_in_HSE06": 0.02}, {"nucleus": "⁹¹Zr", "count": 1, "place_Å": "0.00 3.46 3.01", "from_the_nearest_atom_with_the_most_spin_Å": 2.28, "neighbours": "8 O at 2.06 to 2.28 Å", "spin_on_each_atom": {"HSE06": -0.01, "DD-PBE0": -0.009, "r²SCAN": -0.009, "PBEsol": -0.006}, "spin_in_its_sphere_in_HSE06": {"s": -0.001, "p": -0.001, "d": -0.007}, "isotropic_a_MHz": {"HSE06": 6.76, "DD-PBE0": 6.51, "r²SCAN": 4.58, "PBEsol": 3.55}, "axial_b_MHz": {"HSE06": 0.38, "DD-PBE0": 0.39, "r²SCAN": 0.3, "PBEsol": 0.17}, "principal_values_in_HSE06_MHz": [7.51, 6.6, 6.17], "axis_of_b_in_HSE06": "0.00 0.96 -0.29", "quadrupole_coupling_eQVzz/h_MHz": {"HSE06": -24.7, "DD-PBE0": -25.1, "r²SCAN": -19.9, "PBEsol": -18.7}, "η_in_HSE06": 0.14}], "agreement_between_methods": {"about": "Each is against HSE06. The overlap is 1 − Σ|s − s′|/Σ(|s| + |s′|) over all atoms, and is 1 where their spins are the same. The counts and the mean are over the shells above that have a principal value of 5 MHz or more in HSE06, and the mean is of the changes' sizes, in the principal value whose axis lies nearest to that of HSE06's largest. DD-PBE0 has nearly HSE06's share of exact exchange in this host, so their agreement is little test.", "DD-PBE0": {"overlap_of_the_atoms'_spins": 0.98, "shells_with_the_same_sign_of_a": "6 of 6", "same_strongest_shell": true, "mean_change_in_the_largest_principal_value_percent": 3}, "r²SCAN": {"overlap_of_the_atoms'_spins": 0.73, "shells_with_the_same_sign_of_a": "6 of 6", "same_strongest_shell": true, "mean_change_in_the_largest_principal_value_percent": 28}, "PBEsol": {"overlap_of_the_atoms'_spins": 0.62, "shells_with_the_same_sign_of_a": "6 of 6", "same_strongest_shell": true, "mean_change_in_the_largest_principal_value_percent": 31}}, "host_crystal": {"space_group": "I4_1/amd", "primitive_cell_Å": ["3.3114 3.3114 2.9940", "-3.3114 -3.3114 2.9940", "3.3114 -3.3114 -2.9940"], "supercell_matrix": [[-3, -2, -2], [2, 0, -1], [0, -1, 2]], "nearest_image_Å": 13.8}, "run_times": ["a rough start in PBEsol or PBEsol+U, an HSE06 relaxation, and the couplings in HSE06 and then in the three other methods, in VASP (180 atoms): 24,425 s on 16 vCPUs (AMD EPYC)."]}